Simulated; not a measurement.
{"formula": "RbCoF3", "space_group": "Pm-3m", "property": "the optical frequencies, with the atoms that move in each", "method": {"name": "lattice dynamics at Γ, starting from the crystal as relaxed in MS2", "program": "VASP 6.6.1", "run_in": "MS2", "as_run": ["VASP calculated the vibrations at Γ from displacements in MS2, for the relaxed crystal, in its magnetic order and averaged over that order's domains."], "in_general": "The harmonic frequencies at the zone centre of the primitive cell are calculated in the ground state's own method and magnetic order, for a metal or an insulator. They leave out the longitudinal shift, anharmonicity and the rest of the zone, so they can't show that a crystal is stable. Against 15 or more crystals' measurements, r²SCAN's and HSE06's highest frequency was typically 2 or 3% off, more if soft. Our DFT code gives the force constants, or VASP the forces on displaced atoms, from which our own scripts take them. The scripts impose the crystal's symmetry and the acoustic sum rule, and find the modes."}, "notes": ["VASP calculated the vibrations at Γ from displacements in MS2, for the relaxed crystal, in its magnetic order and averaged over that order's domains."], "values": {"lowest_optical_vibration_at_Γ_in_cm⁻¹": 119, "highest_vibration_at_Γ_without_the_longitudinal_shift_in_cm⁻¹": 383}, "structure": {"cell": {"a": 4.118}, "sites": [["Rb", "1a", 0, 0, 0], ["Co", "1b", 0.5, 0.5, 0.5], ["F", "3c", 0, 0.5, 0.5]], "relaxed_in": "MS2", "starting_structure": "a calculated one from the Materials Cloud three-dimensional crystals database, as copied in the data set Massive Atomic Diversity"}, "notes_on_the_results": {"notes": ["Optical vibrations at Γ in cm⁻¹, each with the element that has the largest share of its kinetic energy: 119 (×3, 57% Rb), 186 (×3, 100% F), 219 (×3, 70% F), 383 (×3, 86% F). In a polar crystal these are the transverse frequencies.", "Each element's frequency in cm⁻¹, if one of its atoms moved in every primitive cell, all in step, with the other atoms held, as a root mean square over sites and directions: Rb 92, Co 195 and F 256. The root mean square of all the frequencies at Γ, with the three acoustic ones as zero, is 221 cm⁻¹."]}, "run_times": {"this_calculation": ["VASP, MS2 forces in one displaced cell for Γ phonons, 8 runs (10 atoms, 5×5×5 k-mesh, spin-polarised): 6.8 to 26 min each on 16 vCPUs, summing to 1.8 h."]}}